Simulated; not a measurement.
{"formula": "Zn4SeS3", "space_group": "P-43m", "property": "point defect", "of": {"defect": "Se vacancy"}, "method": {"name": "DD-RSH-CAM supercell at one k-point, with the atoms relaxed from where r²SCAN left them after a search in PBEsol, and corrected for its size, with r²SCAN's changes of energy in a larger supercell of 96 atoms", "program": "VASP 6.6.1, with our DFT code for the band gap and the permittivities, and pydefect 0.10.1 for the correction", "known_error": "Seven anion vacancies' levels were 0.2 eV from measured ones on average; those tests had no larger supercell and no relaxation in the hybrid."}, "notes": ["The remaining notes are on the crystal's structure and ground state.", "The gap in r²SCAN is typically 20 to 30% too narrow, by our tests."], "caution": "Some of these results are doubtful; see the notes after them.", "structure": {"cell": {"a": 5.459}, "sites": [["Zn", "4e", 0.2563, 0.2563, 0.2563], ["Se", "1a", 0, 0, 0], ["S", "3c", 0, 0.5, 0.5]], "relaxed_in": "r²SCAN", "starting_structure": "an ordered model of a disordered alloy, made by putting other elements into a structure from the Materials Project or the Crystallography Open Database and relaxing it with the learned potential PET-OMat"}, "values": {"host_band_gap_eV": 3.74, "stable_charges": [2, 0, -1, -2], "transition_levels": [{"charges": "+2/0", "above_valence_band_eV": 1.78, "below_conduction_band_eV": 1.96}, {"charges": "0/-1", "above_valence_band_eV": 3.34, "below_conduction_band_eV": 0.41}, {"charges": "-1/-2", "above_valence_band_eV": 3.5, "below_conduction_band_eV": 0.25}]}, "ground_state": {"method": "r²SCAN", "program": "our DFT code", "energy_above_hull_meV_per_atom": 8, "magnetic_order": "none"}, "notes_on_the_results": {"notes": ["Charges from +2 to −4 were calculated, in a supercell of 48 atoms whose images lie 9.5 Å apart. There, at one mean-value k-point, away from Γ, VASP relaxed 19 defect structures with PBEsol, and then, with r²SCAN, the best at each charge that the defect held. A relaxation stops, often at its first step in the second functional, once it is predicted to gain under 4 meV more in the first or 8 meV in the second, and that gain is counted. One that runs out of steps may have up to 50 meV left. The size correction (after Kumagai and Oba) uses a static permittivity of 8.8.", "VASP then relaxed the perfect cell and seven of the defect's structures in DD-RSH-CAM, on the same lattice. The perfect cell's atoms moved by up to 0.03 Å, which gained 0.01 eV, and the defect's structures were given the same moves beforehand. The valence-band top is the perfect cell's highest level, moved by r²SCAN's step from its k-point to the true top. The gap of 3.74 eV is DD-RSH-CAM's by our DFT code on r²SCAN's structure, plus the 0.05 eV by which relaxing widened it at the cell's k-point. DD-RSH-CAM's share of exact exchange falls from 100% at short range to 18% at long range, which is the inverse of the crystal's electronic permittivity, and is half way between at 0.4 Å.", "With r²SCAN, VASP also relaxed the states that are stable or nearly so in a larger supercell, of 96 atoms whose images lie 13.4 Å apart, and corrected them likewise. That changed their energies by −0.03 eV at +2, −0.06 eV at +1, −0.10 eV at 0, −0.05 eV at −1 and +0.01 eV at −2. DD-RSH-CAM wasn't run in that cell, and its energies at those charges are given the same changes.", "As the Fermi level rises through the gap, the defect's charge goes from +2 to 0, then −1, then −2. (+2/0) lies 1.78 eV above the valence-band top and 1.96 eV below the conduction-band bottom. It takes more than one electron at once (negative U), and there the charge +1 lies 0.33 eV higher. (0/−1) lies 3.34 eV above the valence-band top and 0.41 eV below the conduction-band bottom. (−1/−2) lies 3.50 eV above the valence-band top and 0.25 eV below the conduction-band bottom.", "Counting from the valence-band top, the study from r²SCAN's energies, in HSE06's gap of 3.0 eV, has (+2/0) at 1.50 eV; (0/−1) at 2.69 eV; (−1/−2) at 2.72 eV. That puts (+2/0) 1.53 eV, (0/−1) 0.34 eV and (−1/−2) 0.31 eV below HSE06's conduction-band bottom.", "At a charge of +2, its 4 nearest Zn (at first 2.42 Å away) move about 0.4 Å outwards. At a charge of 0, its 4 nearest Zn (at first 2.42 Å away) move by 0.2 to 0.5 Å inwards. At a charge of −1, with one unpaired electron and 62% of the atoms' spin on four Zn, its 4 nearest Zn (at first 2.42 Å away) move about 0.5 Å inwards. At a charge of −2, its 4 nearest Zn (at first 2.42 Å away) move about 0.5 Å inwards.", "The defect's own relaxation in DD-RSH-CAM gained 0.03 eV at +2, 0.02 eV at +1, 0.17 eV at 0, 0.02 eV at −1, 0.06 eV at −2, 0.07 eV at −3 and 0.08 eV at −4.", "The following capture's numbers are only for information, and aren't settled, since one of its two states isn't counted as stable. At a charge of +1 the defect can capture a hole from the valence-band top, which frees 2.11 eV. The atoms then move, by 6.6 amu^½ Å in mass-weighted distance, and give 1.14 eV to phonons, so the emission peaks at 0.97 eV. Of that relaxation, 0.18 eV is the correction for the cell's size, mostly for the ions' polarisation beyond it. The motion and its forces are only those within the cell. By the forces that set off that motion, the phonons' mean energy is 18 meV, and so the Huang–Rhys factor is 64. That makes the band 0.34 eV wide at half its height in the cold, and 0.58 eV at 300 K. The two states' parabolas cross 0.20 eV up, which is the classical barrier to capture without light. Any error in DD-RSH-CAM's gap passes into these energies. This capture is at the level (+2/+1), 2.11 eV above the valence-band top and 1.64 eV below the conduction-band bottom. That isn't among the levels above, since the state at a charge of +1 misses being stable by 0.33 eV where it comes nearest. In that state, with one unpaired electron and 47% of the atoms' spin on four Zn, its 4 nearest Zn (at first 2.42 Å away) move by under 0.05 Å on average.", "That near the conduction-band bottom, and at so high a charge, (−1/−2) may not lie in the gap at all, given the error of the correction for the cell's size.", "The charge −1 is stable by only 0.08 eV, which is within this method's error, so it may not be stable at all."]}, "run_times": {"this_property": ["Our DFT code, r²SCAN DFPT permittivity and Born charges with their ground state (8 atoms, 5×5×5 k-mesh, 5×5×5 k-mesh for the density and further k-points of its own for the field's response): 14 s on 4 vCPUs (AMD EPYC).", "Our DFT code, RPA@r²SCAN dielectric matrix at one q-point with its ground state (8 atoms, 4 k-points, 679 empty bands, 150 eV screening cutoff): 8 s on 16 vCPUs (AMD EPYC).", "Our DFT code, DD-RSH-CAM single point (8 atoms, 54 k-points): 15 s on 16 vCPUs (AMD EPYC).", "Our DFT code, DD-RSH-CAM's screened stand-in single point with band energies (8 atoms, 54 k-points, bands at 1 k-point): 21 s on 16 vCPUs (AMD EPYC).", "Our DFT code, r²SCAN single point (8 atoms, 54 k-points): 4 s on 4 vCPUs (AMD EPYC).", "Our DFT code, HSE06 single point with band energies (8 atoms, 54 k-points, bands at 1 k-point): 17 s on 16 vCPUs (AMD EPYC).", "Our DFT code, r²SCAN single point with band energies (8 atoms, 108 k-points, bands at 4 k-points): 7 s on 4 vCPUs (AMD EPYC).", "Our DFT code, r²SCAN DFPT Γ-point phonons, permittivity and Born charges with their ground state (8 atoms, 5×5×5 k-mesh, 5×5×5 k-mesh for the density and further k-points of its own for the field's response): 19 s on 16 vCPUs (AMD EPYC).", "pydefect, finite-size charge corrections, 34 runs: 1 to 3 s each on 4 vCPUs, summing to 76 s.", "Its runs, timed or not, include those on the perfect crystal, and the semilocal search for the defect's structures."]}}